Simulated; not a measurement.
{"formula": "Cs2S2O8", "space_group": "P2_1/c", "property": "Bader charges", "method": {"name": "r²SCAN, with Bader's analysis of the density", "program": "our DFT code", "known_error": "In our tests on over 100 crystals, our DFT code's and VASP's mean charges of an element differed by 0.01 e in the median, and by about 0.3 e at most, in perchlorates, where our DFT code's match a calculation with all the electrons."}, "notes": ["Sites are numbered by element in the order of the structure's list, and are given only where an element's atoms differ by 0.05 e or more.", "A Bader charge is not an oxidation state: in a salt it's usually smaller, and in an alloy it also counts how the atoms share the space.", "Our own script averages the atoms' charges, and gives any maximum of the density on a bond between two like atoms of a non-metal or metalloid to those atoms.", "The remaining notes are on the crystal's structure and ground state.", "The gap in r²SCAN is typically 20 to 30% too narrow, by our tests."], "caution": "The crystal's structure or ground state is in some doubt; see the notes after the results.", "structure": {"cell": {"a": 6.466, "b": 8.428, "c": 9.923, "beta": 125.42}, "sites": [["Cs", "4e", 0.0871, 0.1232, 0.354], ["S", "4e", 0.4256, 0.6353, 0.6343], ["O", "4e", 0.2536, 0.5766, 0.6707], ["O", "4e", 0.3097, 0.1448, 0.7264], ["O", "4e", 0.3374, 0.7286, 0.025], ["O", "4e", 0.4117, 0.0184, 0.0231]], "relaxed_in": "r²SCAN", "starting_structure": "a calculated one from the Materials Project"}, "values": {"mean_charges_e": {"Cs": 0.93, "S": 3.95, "O": -1.22}, "charges_of_unlike_sites_e": {"O1": -1.39, "O2": -1.42, "O3": -1.41, "O4": -0.67}, "mean_basin_volumes_Å3": {"Cs": 36.1, "S": 4.0, "O": 17.5}}, "ground_state": {"method": "r²SCAN", "program": "our DFT code", "energy_above_hull_meV_per_atom": 66, "magnetic_order": "none"}, "notes_on_the_results": {"notes": ["The remaining notes are on the crystal's structure and ground state.", "Learned potentials relaxed some other structures of this formula and put them higher, and DFT didn't calculate them, so one may still be lower."]}, "run_times": {"this_property": ["Our DFT code, r²SCAN single point with Bader charges (24 atoms, 90 k-points): 29 s on 16 vCPUs (AMD EPYC)."]}}